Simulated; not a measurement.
{"formula": "CdCr2S4", "space_group": "Fd-3m", "property": "magnetic ordering temperature, exchange couplings and magnons", "method": {"name": "r²SCAN fit to collinear orders' energies, with a classical Monte Carlo", "program": "The DFT code and UppASD 6.0.2", "known_error": "On insulators in our tests, it came within a quarter of the measured ordering temperature for 8 of 17, and was mostly too high."}, "notes": ["The couplings are from the energies of collinear orders, with the relaxed crystal held. 10 runs were made, in cells of up to 28 atoms. The k-meshes have 25 to 64 points.", "The magnons are from linear spin-wave theory without anisotropy.", "The Curie–Weiss temperature is much rougher than an ordering temperature, and can have the wrong sign where couplings compete.", "A coupling's neighbours are the number of such pairs that an atom of its first site has, on average.", "With the same couplings, quantum spins S would have mean-field and Curie–Weiss temperatures (S + 1)/S times as large as these classical ones.", "For Cr, Mn, Fe and Ni, r²SCAN's couplings are about 1.2 to 2.2 times too strong (judging by Alaei et al., arXiv:2504.15764). Classical spins order too low, which partly hides that in the temperature.", "The remaining notes are on the crystal's structure and ground state.", "r²SCAN can choose the wrong magnetic order, or give one to a crystal that really has none."], "caution": "The crystal's structure or ground state is in some doubt; see the notes after the results.", "values": {"curie_temperature_K": 129, "mean_field_temperature_K": 242, "curie_weiss_temperature_K": 242, "model_keeps_the_order": true, "magnon_bandwidth_meV": 65, "spin_wave_stiffness_meV_Å2": 45, "exchange_stiffness_pJ_per_m": 0.8, "mean_spins_with_what_they_induce_μB": {"Cr": 3.0}, "chief_couplings": [{"pair": "Cr–Cr", "distance_Å": 3.64, "neighbours": 6, "J_meV": 12.2}, {"pair": "Cr–Cr", "distance_Å": 7.27, "neighbours": 6, "J_meV": -1.3}, {"pair": "Cr–Cr", "distance_Å": 7.27, "neighbours": 6, "J_meV": -0.5}]}, "measured": ["The measured magnetic order is ferromagnetic, at 2 K, by SQUID magnetometry, on single crystals (Hemberger et al., arXiv:cond-mat/0503434, 2005).", "The measured Curie temperature is 84.6 K, from magnetisation and susceptibility, on a single crystal (Tsurkan et al., Physical Review B, 2013).", "The measured Weiss temperature is 155 K, from the magnetic susceptibility, on a single crystal (Hemberger et al., arXiv:cond-mat/0503434, 2005).", "A real order can be non-collinear, or repeat over a longer distance than any of the few arrangements that are calculated.", "A measured Weiss temperature is the intercept of a fit, and depends on the range that is fitted and on the crystal field as well as on the exchange.", "Measured: Curie temperature 84 K.", "Measured: Curie temperature 84.5 K (spinel, single crystal).", "Measured: Curie-Weiss temperature 156 K (spinel)."], "structure": {"origin_choice": 2, "cell": {"a": 10.284}, "sites": [["Cd", "8a", 0.125, 0.125, 0.125], ["Cr", "16d", 0.5, 0.5, 0.5], ["S", "32e", 0.2652, 0.2652, 0.2652]], "relaxed_in": "r²SCAN", "starting_structure": "a measured one from the Crystallography Open Database"}, "ground_state": {"method": "r²SCAN", "program": "dft", "energy_above_hull_meV_per_atom": 0, "magnetic_order": "ferromagnetic"}, "notes_on_the_results": {"notes": ["They are fitted to E = −Σ J e·e over pairs of unit vectors, so a positive J favours parallel spins. There are 4 couplings, out to 7.3 Å, which take in those of longer bonds. Of the couplings, 1 is too small to tell from none, and taken as none. The fit misses the energies by 0.29 meV per spin, where those energies span 49 meV per spin.", "All of one atom's couplings add up to: Cr +62.7 meV.", "In the model this order is stable against every small turn, so no spiral, canting or other order lies lower.", "The remaining notes are on the crystal's structure and ground state.", "The gap depends on the magnetic order: on the k-points of the final runs in r²SCAN, an order with opposed spins at +12.9 meV per Cr has a gap about 0.5 eV wider than the given order's.", "Without a U, the gap in r²SCAN of a compound with moments on an open d shell can be several times too narrow."]}, "run_times": {"this_property": ["r²SCAN single point, 8 runs (spin-polarised): from 14 s (14 atoms, 4×4×4 k-mesh) to 39 s (28 atoms, 36 k-points) on 4 vCPUs (AMD EPYC), summing to 3.3 min.", "r²SCAN single point, 2 runs (28 atoms, 25 k-points, spin-polarised): 11 s each on 16 vCPUs (AMD EPYC).", "UppASD, classical Heisenberg Monte Carlo temperature scan with the model's ground state and spin waves (4 spins and 36 couplings per cell, supercells of some thousands of spins): 18 s on 16 vCPUs (AMD EPYC).", "Together these used 24 vCPU-minutes."]}}